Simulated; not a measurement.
{"series": "The resistance of the (21-31) twin boundary in WC type conductors", "what_changes": "the conductor, and with it any crystal structure and the boundary's lowest form, such as which element lies on its plane", "about": "These values are gathered from the members' own records, and the series may have further members that aren't given here. A pair of members is compared in the methods that have both. The methods disagree on it if two put it in opposite orders, each by more than any stated margin, and it's otherwise too close to tell if one is within that margin. Signs are counted likewise. A percentage is null where the mean size is within the margin. Agreement between methods doesn't show that they're right.", "quantities": [{"quantity": "the specific resistance at 300 K, in fΩ m²", "methods_and_checks": [{"for": ["MoP (WC type)", "TaN (WC type)"], "about": "Landauer transmission from plane-wave DFT, in r²SCAN, PBEsol and LAK (the meta-GGA of Lebeda, Aschebrock and Kümmel), across one flat, ordered boundary that r²SCAN relaxed from potentials' proposals. The resistance leaves out the perfect crystals' ballistic one. We found no usable measurement of the resistance of a boundary or fault in such a compound. On elemental metals' clean boundaries this method missed its lab check, as in earlier studies, since real polycrystals resisted up to several times as much."}, {"for": ["WC (WC type)"], "about": "Landauer transmission from plane-wave DFT, in r²SCAN, PBEsol, LAK (the meta-GGA of Lebeda, Aschebrock and Kümmel) and PBEsol+SOC (with spin–orbit coupling), across one flat, ordered boundary that r²SCAN relaxed from potentials' proposals. The resistance leaves out the perfect crystals' ballistic one. We found no usable measurement of the resistance of a boundary or fault in such a compound. On elemental metals' clean boundaries this method missed its lab check, as in earlier studies, since real polycrystals resisted up to several times as much."}], "members": [{"member": "MoP (WC type)", "r²SCAN": 1.85, "PBEsol": 1.77, "LAK": 1.94}, {"member": "TaN (WC type)", "note": "In r²SCAN, PBEsol and LAK: a crystal has few channels. ", "r²SCAN": 47.9, "PBEsol": 31.2, "LAK": 60.5}, {"member": "WC (WC type)", "r²SCAN": 11.6, "PBEsol": 9.66, "LAK": 15.2, "PBEsol+SOC": 10.5}], "agreement": {"margin": 0.02, "all methods": {"on_each_member's_sign": {"agree": 3, "disagree": 0}, "on_each_pair's_order": {"agree": 3, "disagree": 0}}, "PBEsol against r²SCAN": {"on_each_member's_sign": {"agree": 3, "disagree": 0}, "on_each_pair's_order": {"agree": 3, "disagree": 0}, "mean_difference": -6.24, "mean_absolute_difference_as_percent_of_the_mean_size": 30.5, "mean_absolute_difference_in_changes_between_members_as_percent_of_their_mean_size": 36.1}, "LAK against r²SCAN": {"on_each_member's_sign": {"agree": 3, "disagree": 0}, "on_each_pair's_order": {"agree": 3, "disagree": 0}, "mean_difference": 5.43, "mean_absolute_difference_as_percent_of_the_mean_size": 26.6, "mean_absolute_difference_in_changes_between_members_as_percent_of_their_mean_size": 27.2}}}]}